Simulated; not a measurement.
{"formula": "SrLaPdPt", "space_group": "Amm2", "property": "orbital make-up of the electronic states", "method": {"name": "r²SCAN, with Löwdin's projections of the states", "program": "our DFT code", "known_error": "In our tests on 61 crystals, our DFT code and VASP agreed within 0.05 eV on a centre and 1 point on a share nine times in ten, but another choice of orbitals often changes a share by 10 to 60% of itself, and typically moves a centre by 0.1 eV, or by 0.3 for an early metal's d and 0.7 for a metal's p."}, "notes": ["Our DFT code projects the states on free atoms' orbitals, made orthogonal by Löwdin's method, and our own script averages over energy, so counts and shares are approximate.", "A shell's centre is the mean energy of the middle 80% of its filled states, over all its element's atoms, and its marks are the means around their 10% and 90% points. Its count includes its share of the bonds, so a formally empty shell has one too.", "Energies are from the Fermi level, and states are counted down to −12 eV, or −17 for La 5d. A shell may have gaps between its marks, so its centre is a mean and needn't be a level. Weight in a distant band can pull a mark far out, and the centre too.", "Densities of states are of both spins, and are converged to about 5%, except beside narrow peaks and in dips. Those at the Fermi level are averaged over about 0.1 eV, so beside a steep edge they take in its tail.", "The rest of the states lies in shells that aren't named, such as most elements' outer s, or in no orbital, as between the atoms. Most metals' empty p shells aren't projected on, so their neighbours' counts and shares take in part of that weight.", "The empty d shell of Sr is projected on for the shares, and not for the counts.", "The d shells of Sr and La are wide enough to take in part of the neighbours' states, so their weight in the filled states and at the Fermi level can be too high.", "The f shell of La is empty in the free atom, so its count is mixed in from other states, and its weight in the filled states and at the Fermi level depends much on the projection.", "These states are calculated without spin–orbit coupling, which would split Pt 5d."], "values": {"filled_shells": {"La 5d": {"electrons_per_atom": 2.1, "centre_eV": -2.64, "lower_mark_eV": -4.4, "upper_mark_eV": -0.4}, "La 4f": {"electrons_per_atom": 0.2, "centre_eV": -2.47, "lower_mark_eV": -4.0, "upper_mark_eV": -0.4}, "Pd 4d": {"electrons_per_atom": 9.5, "centre_eV": -2.95, "lower_mark_eV": -4.0, "upper_mark_eV": -2.1}, "Pt 5d": {"electrons_per_atom": 9.1, "centre_eV": -3.27, "lower_mark_eV": -4.0, "upper_mark_eV": -2.2}}, "states_at_the_fermi_level_per_eV_per_atom": 0.56, "mean_states_per_eV_per_atom_in_ranges_from_the_fermi_level": {"−1.5 to 0 eV": 0.4, "−0.3 to 0 eV": 0.4, "0 to 0.3 eV": 0.68, "0 to 1.5 eV": 0.85}, "shares_at_the_fermi_level_percent": {"La 5d": 38, "Sr 4d": 22, "Pt 5d": 5, "Pd 4d": 4, "La 4f": 4, "the rest": 28}, "states_at_the_fermi_level_per_eV_per_atom_of_its_element": {"Sr 4d": 0.49, "La 5d": 0.85, "La 4f": 0.081, "Pd 4d": 0.085, "Pt 5d": 0.12}}, "structure": {"cell": {"a": 4.455, "b": 4.068, "c": 11.513}, "sites": [["Sr", "2a", 0, 0, 0], ["La", "2b", 0.5, 0, 0.2722], ["Pd", "2b", 0.5, 0, 0.5661], ["Pt", "2a", 0, 0, 0.7265]], "relaxed_in": "r²SCAN", "starting_structure": "a calculated one from the Alexandria database"}, "ground_state": {"method": "r²SCAN", "program": "our DFT code", "energy_above_hull_meV_per_atom": 18, "magnetic_order": "none"}, "notes_on_the_results": {"notes": ["Within 1.5 eV of the Fermi level the density of states, per eV and atom and averaged over about 0.1 eV, is highest (1.36) at +1.40 eV. Within 1.5 eV of the Fermi level it is lowest (0.10) at −0.95 eV."]}, "run_times": {"this_property": ["Our DFT code, r²SCAN single point with density of states, 2 runs (4 atoms, 648 k-points, 4,335-point k-mesh for the density of states): 26 to 31 s each on 16 vCPUs (AMD EPYC).", "Of these, the runs added for the analysis of the shells (methods run: r²SCAN) used 6.9 vCPU-minutes.", "Of these, the runs added for the analysis of the Fermi level (methods run: r²SCAN) used 8.3 vCPU-minutes.", "A calculation may also rest on runs that weren't added for it."]}}